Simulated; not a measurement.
{"formula": "Pd14GaAl", "space_group": "P4/mmm", "property": "electric field gradients and quadrupole couplings", "method": {"name": "r²SCAN", "program": "our DFT code", "known_error": "In our tests on 74 crystals, 83 quadrupole couplings of various elements lay typically 10% from the measured ones, and within 25% four times in five, though small ones can be far off."}, "notes": ["The gradients are for atoms at rest. Vzz is the tensor's principal value of largest size. A coupling is the size of eQVzz/h, for the isotope's tabulated quadrupole moment Q (Stone, IAEA, INDC(NDS)-0833, 2021). A site's number counts its element's sites in the structure's order."], "caution": "Some of these results are doubtful; see the notes after them.", "structure": {"cell": {"a": 5.552, "c": 7.647}, "sites": [["Pd", "1a", 0, 0, 0], ["Pd", "1c", 0.5, 0.5, 0], ["Pd", "2e", 0, 0.5, 0.5], ["Pd", "2f", 0, 0.5, 0], ["Pd", "8r", 0.2506, 0.2506, 0.2582], ["Ga", "1b", 0, 0, 0.5], ["Al", "1d", 0.5, 0.5, 0.5]], "relaxed_in": "r²SCAN", "starting_structure": "a calculated one from the Alexandria database"}, "values": {"sites": {"Pd1": {"Vzz_1e21_V_per_m2": -3.29, "asymmetry": 0.0, "isotope": "105Pd", "quadrupole_coupling_size_MHz": 52.5, "highest_NQR_line_MHz": 15.7}, "Pd2": {"Vzz_1e21_V_per_m2": -2.69, "asymmetry": 0.0, "isotope": "105Pd", "quadrupole_coupling_size_MHz": 43.0, "highest_NQR_line_MHz": 12.9}, "Pd3": {"Vzz_1e21_V_per_m2": -2.32, "asymmetry": 0.26, "isotope": "105Pd", "quadrupole_coupling_size_MHz": 37.0, "highest_NQR_line_MHz": 11.0}, "Pd4": {"Vzz_1e21_V_per_m2": null}, "Pd5": {"Vzz_1e21_V_per_m2": 2.14, "asymmetry": 0.27, "isotope": "105Pd", "quadrupole_coupling_size_MHz": 34.1, "highest_NQR_line_MHz": 10.1}, "Ga": {"Vzz_1e21_V_per_m2": -1.34, "asymmetry": 0.0, "isotope": "69Ga", "quadrupole_coupling_size_MHz": 5.54, "highest_NQR_line_MHz": 2.77}, "Al": {"Vzz_1e21_V_per_m2": -0.48, "asymmetry": 0.0, "Vzz_axis": "along c", "isotope": "27Al", "quadrupole_coupling_size_MHz": 1.7, "highest_NQR_line_MHz": 0.511}}}, "ground_state": {"method": "r²SCAN", "program": "our DFT code", "energy_above_hull_meV_per_atom": 16, "magnetic_order": "none"}, "notes_on_the_results": {"notes": ["In 10²¹ V/m², Vzz comes out as −0.29 (asymmetry 0.31) at Pd4. That isn't given as a value, since it changes much with the k-points.", "By Löwdin's projections, Al's p orbital along the axis of Vzz holds 0.72 electrons, and the two across it 0.67 each on average. These counts move charge from anions to cations, so they compare only between sites with like neighbours, and to about 0.03 electron. In our tests an imbalance of under 0.2 electron followed the gradient poorly.", "The gradient at Pd1, Pd2, Pd3 and Pd5 is what is left of large parts that cancel. In our repeats of gradients over 0.3 × 10²¹ V/m² that passed our other checks, our DFT code's and VASP's sizes differed by over a quarter at 3 of 36 sites of Pd and 12 of 55 of Pt.", "At Pd1, Pd2, Pd3, Pd5 and Ga, a coarser mesh of k-points may change the gradient by up to a quarter, or by 0.04 × 10²¹ V/m² where it is small."]}, "run_times": {"this_property": ["Our DFT code, r²SCAN single point with electric field gradients (16 atoms, 768 k-points): 38 s on 16 vCPUs (Intel Xeon).", "Our DFT code, r²SCAN single point with electric field gradients (16 atoms, 392 k-points): 79 s on 4 vCPUs (Intel Xeon).", "Our DFT code, r²SCAN single point (16 atoms, 864 k-points): 39 s on 16 vCPUs (Intel Xeon).", "Together these used 26 vCPU-minutes."]}}